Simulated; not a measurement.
{"formula": "Fr2CaH4", "space_group": "I4/mmm", "property": "refractive index and optical absorption", "method": {"name": "r²SCAN by independent particles, moved to HSE06's gap, without excitons, local fields, phonons or spin–orbit coupling", "program": "dft", "known_error": "In our tests on 54 crystals with direct gaps over 1.2 eV, it missed the refractive index measured below the gap by 3% on average, while Abbe numbers were about a quarter too high, and absorption near the edge was often only half the measured."}, "notes": ["The onsets share the error of HSE06's gap. In our tests on 150 semiconductors to which it gave 1 to 4 eV, HSE06 missed the measured gap by 0.3 eV on average, and was up to about 1 eV too narrow in ionic ones.", "Coordinates of k are in the reciprocal axes of the conventional cell.", "The remaining notes are on the crystal's structure and ground state.", "Nearly all the compounds of Fr from which the hull is built are copies of like elements' compounds, so a missing competing phase is likelier than usual.", "The gap in r²SCAN is typically 20 to 30% too narrow, by our tests."], "values": {"refractive_index_at_long_wavelengths": 1.79, "electronic_permittivity": 3.2, "refractive_index_at_589_nm": 1.84, "refractive_index_at_589_nm_by_polarisation": {"across c": 1.85, "along c": 1.84}, "birefringence_at_long_wavelengths": 0.004, "birefringence_at_589_nm": 0.007, "abbe_number": 18, "onset_of_direct_absorption_at_1_per_μm_eV": 3.72, "onset_above_band_gap_eV": 0.03, "onset_of_direct_absorption_at_10_per_μm_eV": 4.51, "direct_absorption_at_589_nm_per_μm": 0, "efficiency_of_an_ideal_solar_cell_0.5_μm_thick_by_direct_absorption_percent": 0.5}, "structure": {"cell": {"a": 4.63, "c": 15.835}, "sites": [["Fr", "4e", 0, 0, 0.3508], ["Ca", "2a", 0, 0, 0], ["H", "4c", 0, 0.5, 0], ["H", "4e", 0, 0, 0.1448]], "relaxed_in": "r²SCAN", "starting_structure": "a guess, made by putting other elements into another crystal's structure, with its cell estimated from like compounds, by learned potentials and a fit to DFT's volumes"}, "ground_state": {"method": "r²SCAN", "program": "dft", "energy_above_hull_meV_per_atom": 0, "magnetic_order": "none"}, "notes_on_the_results": {"notes": ["Every transition is moved up by 0.56 eV, which makes the least direct gap 3.72 eV, as in HSE06. The band gap in HSE06 is 3.69 eV, and without phonons nothing is absorbed between the two.", "The transition across r²SCAN's least direct gap, at the zone-boundary point k = (0.5, 0, 0.5), is allowed: its Kane energy 2|p|²/m is 1.62 eV, as a mean over polarisations (2.2 across c and 0.52 along c).", "The polarisations' onsets lie close together: their spread, from where one reaches 1 per μm to where all do, is 0.01 eV.", "Up to 11 eV, the mean ε₂, smoothed by 0.1 eV, has peaks of 3.3 at 5.2 eV, 2.7 at 6.4 eV, 4.2 at 7.3 eV and 4.2 at 7.8 eV."]}, "run_times": {"this_property": ["HSE06 single point with band energies (7 atoms, 32 k-points, bands at 2 k-points): 4 s on 16 vCPUs (AMD EPYC).", "r²SCAN single point with independent-particle optics, 2 runs (7 atoms, 100 k-points): 16 s (1 k-point for the optics, 20 empty bands) and 88 s (37 empty bands, k·p interpolation between the k-points) on 4 vCPUs (Intel Xeon).", "Together these used 8.0 vCPU-minutes."]}}